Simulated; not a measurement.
{"formula": "USeBr", "space_group": "P-1", "property": "effective masses", "method": {"name": "r²SCAN+rVV10 without spin–orbit coupling or phonons, as the bare bands' conductivity masses, averaged over each edge's carriers at 300 K", "program": "The DFT code and BoltzTraP2 26.3.1", "known_error": "We have no test on magnets or on bands as narrow as its holes', whose masses depend strongly on the functional, and whose real carriers often hop as small polarons."}, "notes": ["A carrier's mass is the harmonic mean over directions.", "The distance to the next band is the least at one k-point, among the states within 0.1 eV of the edge.", "A density-of-states mass is that of one band with both spins which would hold as many carriers.", "The moments are held in their order, which a real crystal may have lost at 300 K. Another order, even of nearly the same energy, can halve or double a heavy mass.", "The calculated cell is nearly 2 copies of a smaller one. That folds the bands, so the next band can be the same one, brought from another wavevector.", "In reality an actinide's 5f bands are much changed by spin–orbit coupling and by correlation, which are left out, so the figures for any edge that is made of them are only a rough guide.", "The remaining notes are on the crystal's structure and ground state.", "A partly filled 5f shell has several states in r²SCAN, and a calculation can end in one that is up to 0.1 eV per atom above the lowest, with another gap and another ranking of the magnetic orders. An order of the 5f electrons can distort a crystal far more here than it really does: in our tests it strained a cubic one by 3.5%.", "The ground state's moments on uranium are the spins alone, without the orbital moments that spin–orbit coupling brings. The real moments on uranium, and their order, may be quite different, or they may vanish.", "r²SCAN puts the filled 5f levels of uranium too high and the empty ones too low, so the real gap may be much wider than r²SCAN's.", "With spin–orbit coupling a gap in r²SCAN+rVV10 is usually too narrow, so it needn't be nearer the real one than the gap without.", "r²SCAN+rVV10 can choose the wrong magnetic order, or give one to a crystal that really has none."], "caution": "Some of these results are doubtful; see the notes after them.", "structure": {"cell": {"a": 5.684, "b": 7.512, "c": 8.968, "alpha": 90.06, "beta": 90.03, "gamma": 108.15}, "sites": [["U", "2i", 0.1705, 0.3075, 0.1247], ["U", "2i", 0.1729, 0.3099, 0.6264], ["Se", "2i", 0.2766, 0.573, 0.3748], ["Se", "2i", 0.2785, 0.5755, 0.8767], ["Br", "2i", 0.2616, 0.0621, 0.3759], ["Br", "2i", 0.2636, 0.0609, 0.8747]], "relaxed_in": "r²SCAN+rVV10", "starting_structure": "a calculated one from the Alexandria database"}, "values": {"electron_mass_mₑ": 1.8, "electron_masses_by_direction_mₑ": {"at 11° from [1−10]": 1.2, "at 16° from [111]": 2.0, "at 27° from [11−1]": 2.7}, "electron_density_of_states_mass_mₑ": 2.1, "effective_density_of_conduction_states_at_300_K_per_cm3": 7.5e+19, "distance_to_the_next_conduction_band_of_its_spin_eV": 0.0, "distance_to_the_conduction_bottom_of_the_other_spin_eV": 0.5, "hole_mass_mₑ": 7.8, "hole_masses_by_direction_mₑ": {"at 12° from the normal to the ab plane": 5.2, "at 8° from [1−10]": 9.1, "at 15° from [110]": 12}, "hole_density_of_states_mass_mₑ": 5.5, "effective_density_of_valence_states_at_300_K_per_cm3": 3.3e+20, "distance_to_the_next_valence_band_of_its_spin_eV": 0.0, "distance_to_the_valence_top_of_the_other_spin_eV": 2.0}, "ground_state": {"method": "r²SCAN+rVV10", "program": "dft", "energy_above_hull_meV_per_atom": 50, "magnetic_order": "ferromagnetic", "kind_of_order_is_decided_in_this_method": false}, "notes_on_the_results": {"notes": ["The gap of these bands, 0.68 eV, is well under HSE06's, 1.73, so their edges may be other states than the real ones, or have other shapes.", "The remaining notes are on the crystal's structure and ground state.", "The crystal's structure is within 0.1 Å of space group P2_1/m.", "The crystal's relaxation began in space group Pmmn with 6 atoms in the primitive cell, and didn't keep that symmetry.", "The magnetic order is undecided, since an order that lay near or below parallel spins in rougher runs has no final run on this structure."]}, "run_times": {"this_property": ["r²SCAN+rVV10 single point with band energies, 6 runs (12 atoms, 120 k-points, spin-polarised): from 77 s (bands at 273 k-points) to 5.6 min (bands at 320 k-points) on 16 vCPUs, summing to 20 min.", "BoltzTraP2, band interpolation and Boltzmann transport (12 atoms, 17 bands, 605 irreducible k-points): 12 s on 4 vCPUs (AMD EPYC).", "Together these used 5.3 vCPU-hours."]}}